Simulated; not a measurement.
{"step": "CCCCC* → CCC* + C2*", "face": "δ-Ni₂Si(100)", "about": "Part of a survey of atoms and small clusters of C, B, Si and P, some with N or O, which a precursor or co-reactant might leave in the thermal atomic layer deposition of Ni2Si on itself. The slab was cut from the crystal at rev-vdW-DF2's lattice (a = 5.016, b = 3.715, c = 7.040 Å), and is 6.9 Å thick, with its lowest 44% of atoms held and Ni outermost. In rev-vdW-DF2 it had the lowest surface energy, by only 1 to 3%, of 57 endings of 9 low-index faces that aren't polar, each in its smallest cell, at chemical potentials midway between those of the film's equilibria with its two neighbouring solids. In rev-vdW-DF2's tests of this slab with Cl, CO and an adatom, a finer k-mesh than the energies' moved an energy of adsorption by up to 0.007 eV (0.5%), a wider cell (where the site was the same) by 0.009 eV (0.7%), and more held layers by 0.07 eV (5.0%), where the percentages are of those energies' mean size. The film is taken to be this form of the crystal, though it may grow in another, or be amorphous.", "method": "Plane-wave PAW DFT in our DFT code. rev-vdW-DF2 made the structures and vibrations, from starts that learned potentials proposed, and r²SCAN+rVV10, optB88-vdW and RPBE are single points on those structures. optB88-vdW is close kin to rev-vdW-DF2, so their agreement shows little, and RPBE has no dispersion, so it binds large fragments too weakly. A star marks what is adsorbed. Each fragment is alone in its cell on a clean face, where a film that grows is crowded and rough. Energies are electronic, with no zero-point energy unless they say so. The slab is Ni48Si24, with its lowest 32 atoms held, in a cell of 1.05 nm² by 22.5 Å, with a dipole correction. Its k-mesh is 2×2 shifted for structures and 3×3 for energies, which are extrapolated from a Gaussian smearing of 0.2 eV. Each energy had a search for lower electronic states. rev-vdW-DF2's also tested for a magnet, and the other methods have spin only where it found one. Wavenumbers are with the slab held still, so by the reduced mass the stretch of a bond to one of its atoms is too low, by up to about half where that atom is much the lighter. Reactants and products are each at their lowest found, and apart, from runs that aren't among those timed here. Atoms count as bonded within 1.22 times the sum of their covalent radii plus 0.1 Å, and hollows of different stacking aren't told apart.", "search": "The learned potential PET-MAD began 18 scans and 40 guesses with the bonds half made, and refined the lowest, which it also tried at 24 other places. Another learned potential climbed from 32 copies of the lowest tops. DFT tried 3 of the lowest paths, and a lower one may exist. Moves between sites and conformers are taken to be faster than the step. One calculator jumped between all these structures, which is the likely cause of any warning on its trajectory's energy.", "known_errors": ["Against 15 barriers of small molecules on Ru, Rh, Ir and NiAl, derived from measurements (three are those of functionals that match molecular beams, one of them RPBE), the mean absolute error was 0.41 eV (46% of the mean size) in rev-vdW-DF2, 0.50 (55%) in r²SCAN+rVV10, 0.35 (39%) in optB88-vdW and 0.16 (18%) in RPBE. On average rev-vdW-DF2 put the 7 from the gas 0.56 eV (77%) too low, the 5 splittings on the surface 0.29 eV (31%) too low and the 3 recombinations 0.28 eV (22%) too high. In rev-vdW-DF2, 29 differences between them of over 0.2 eV (0.87 on average) were 58% off, and 86% had the right sign. So rev-vdW-DF2 missed our pass mark (0.2 eV and 25%, with differences under 50% off and 85% right in sign). RPBE met it. Trends between faces are barely tested. No measured case had a halogen, a precursor or a large ligand, or was on Mo or a silicide.", "No measured case had B, Si, P, a bare cluster or a C–C scission, and the error in an energy of formation grows with each atom.", "A random 162 steps were searched again on PET-MAD alone, about three times as hard and from another seed. In rev-vdW-DF2 its top was over 0.1 eV lower (about 14% of a typical barrier) in 24, and that much higher in 11. Only 10 of the lower ones were converged saddles that lead to the products, and those were at most 0.5 eV lower.", "As a test of the program alone, VASP made r²SCAN+rVV10 single points on the same structures for 1099 steps of smaller fragments without spin. Its barriers differed from our DFT code's by a mean 0.004 eV (0.6% of their mean size), and by at most 0.03."], "outcome": "The top is a saddle that was converged on DFT's forces, with a negative curvature along its mode. DFT relaxations from its two sides gave the structures before and after it. Those could stop at 0.05 eV/Å, so either may be a shelf and no true minimum.", "top_above_the_reactants_eV": {"rev-vdW-DF2": 1.47, "r²SCAN+rVV10": 1.52, "optB88-vdW": 1.69, "RPBE": 1.71, "range": "0.24 eV, 15% of their mean size (0.22 eV without RPBE)"}, "reaction_energy_eV": {"rev-vdW-DF2": 0.33, "r²SCAN+rVV10": 0.27, "optB88-vdW": 0.52, "RPBE": 0.32, "range": "0.25 eV, 69% of their mean size (0.25 eV without RPBE)", "signs": "agree"}, "rates": {"about": "By transition-state theory, at kT/h over the highest in free energy of the top and the two sides, with no tunnelling, diffusion or count of equivalent paths. Where two fragments meet, a constant is per site, and is to be multiplied by both coverages. The adsorbate's atoms vibrate harmonically on a rigid slab, with imaginary modes and those under 50 cm⁻¹ raised to that, which understates the entropy of what is loosely bound.", "°C": [200, 300, 400], "forward": {"rev-vdW-DF2_zero_point_change_to_the_top_eV": -0.05, "rev-vdW-DF2_prefactor_over_the_top_at_300_°C_per_s": "1.6e+12", "log10_rate_constant_per_s": {"rev-vdW-DF2": [-2.9, -0.3, 1.6], "r²SCAN+rVV10": [-3.5, -0.8, 1.2], "optB88-vdW": [-5.3, -2.3, -0.1], "RPBE": [-5.5, -2.5, -0.3], "range": [2.6, 2.2, 1.9], "range_without_RPBE": [2.4, 2.0, 1.7]}}, "backward": {"rev-vdW-DF2_zero_point_change_to_the_top_eV": 0.01, "rev-vdW-DF2_prefactor_over_the_top_at_300_°C_per_s": "3.6e+12", "log10_rate_constant_per_s": {"rev-vdW-DF2": [0.4, 2.5, 4.0], "r²SCAN+rVV10": [-0.9, 1.5, 3.1], "optB88-vdW": [0.0, 2.2, 3.7], "RPBE": [-2.4, 0.2, 2.1], "range": [2.8, 2.3, 1.9], "range_without_RPBE": [1.3, 1.0, 0.9]}}}, "in_rev-vdW-DF2": {"apart": {"CCCCC*": "C to 2 Ni and 1 Si (×2); C to 1 Ni (×2)", "C2*": "C to 2 Ni and 1 Si (×2)", "CCC*": "C to 2 Ni and 1 Si (×2); C to 2 Ni"}, "along_the_path": {"before": {"eV_against_the_top_on_the_structures_mesh": -0.64, "parting_C2–C3_Å": 1.46, "bonded": "C to 2 Ni and 1 Si (×2); C to 1 Ni and 1 Si (×2); C to 1 Ni"}, "top": {"eV_against_the_top_on_the_structures_mesh": 0.0, "parting_C2–C3_Å": 1.85, "bonded": "C to 2 Ni and 1 Si (×3); C to 2 Ni; C to 1 Ni and 1 Si"}, "after": {"eV_against_the_top_on_the_structures_mesh": -0.63, "parting_C2–C3_Å": 2.75, "bonded": "C to 2 Ni and 1 Si (×3); C to 2 Ni; C to 1 Ni"}}, "at_the_top": {"bonds_to_the_slab_Å": {"C1–Ni(s)": [1.91, 2.08], "C1–Si(s)": [1.93], "C2–Ni(s)": [2.01, 2.15], "C2–Si(s)": [2.01], "C3–Ni(s)": [1.75, 2.24], "C4–Ni(s)": [2.0], "C4–Si(s)": [2.33], "C5–Ni(s)": [1.84, 1.87], "C5–Si(s)": [2.18]}, "own_bonds_Å": {"C1–C2": 1.36, "C2–C3": 1.85, "C3–C4": 1.34, "C4–C5": 1.37}, "bader_charge_e": -2.54, "bader_charges_e": {"C1": -0.81, "C2": -0.71, "C3": -0.25, "C4": -0.27, "C5": -0.49}, "work_function_eV": {"clean": 4.95, "with_it": 5.28}, "d_band_centre_of_the_bonded_atoms_when_clean_eV": -1.57, "largest_move_of_a_slab_atom_Å": 0.97, "wavenumbers_cm-1": "403i 232 290 327 362 406 436 458 487 537 545 603 1189 1288 1491", "structure_Å": "C1 0.00 0.00 0.54; C2 1.06 -0.86 0.57; C3 2.58 -0.01 1.19; C4 2.57 1.32 1.04; C5 1.61 2.25 0.74; Ni(s) 0.61 -0.24 -1.43; Si(s) -1.62 -0.03 -0.51; Ni(s) -0.14 1.87 0.19; Si(s) 0.98 -2.49 -0.60; Ni(s) 2.93 -1.58 0.50; Ni(s) 4.10 0.89 -0.18; Si(s) 2.11 1.48 -1.24; Ni(s) 1.49 3.61 -0.51"}}, "notes_on_the_results": {"doubts": ["The top moves an atom of the slab by 0.97 Å, so it doesn't simply lie on the face as that was cut."]}, "run_times": ["a search for a fragment's poses with the learned potential PET-MAD (77 atoms): 480 s on 16 vCPUs (AMD EPYC).", "a search for a step's saddles with the learned potential PET-MAD (77 atoms): 466 s on 16 vCPUs (AMD EPYC).", "rev-vdW-DF2 search for a saddle and its ends in our DFT code, with the learned potential PET-MAD choosing the steps (77 atoms): 750 s on 16 vCPUs (Intel Xeon).", "rev-vdW-DF2 relaxation of a slab in our DFT code (72 atoms): 23 s on 16 vCPUs (AMD EPYC).", "rev-vdW-DF2 single point on a slab in our DFT code, with a search for lower electronic states, 3 runs (72 to 77 atoms): 21 to 739 s each on 16 vCPUs (AMD EPYC, Intel Xeon).", "r²SCAN+rVV10 single point on a slab in our DFT code, with a search for lower electronic states, 2 runs (72 to 77 atoms): 89 to 141 s each on 16 vCPUs (AMD EPYC).", "optB88-vdW single point on a slab in our DFT code, with a search for lower electronic states, 2 runs (72 to 77 atoms): 32 to 50 s each on 16 vCPUs (AMD EPYC).", "RPBE single point on a slab in our DFT code, with a search for lower electronic states, 2 runs (72 to 77 atoms): 26 to 31 s each on 16 vCPUs (AMD EPYC).", "searches for saddles and their ends with a learned potential, and not DFT (77 atoms): 50 s on one shared H100.", "rev-vdW-DF2 force constants of an adsorbate by finite differences in our DFT code (77 atoms): 594 s on 16 vCPUs (Intel Xeon)."]}